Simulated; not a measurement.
{"formula": "Ta5Ru6In", "space_group": "P2/m", "property": "relaxed structure and formation energy", "method": {"name": "r²SCAN", "program": "dft", "known_error": "On alloys and other crystals with few anions or none in our tests, it missed measured formation enthalpies by 0.05 eV per atom and volumes by 1.5% on average. Its competing phases and elements may have used any of our builds. Put on one zero, their energies agreed within 0.13 meV per atom in nine of ten, but about one magnetic run in fifty ended in another state."}, "notes": ["A learned potential took the relaxation's first steps, and DFT finished it. No distortion of lower symmetry was looked for, except any that an order of spins or orbitals brings, so the crystal may be unstable against one.", "The values with spin–orbit coupling rest on a further run, with no atom moved. All the others leave it out.", "The hull is built from a list of measured and predicted phases of these elements, in the same method. Most of those were relaxed by a learned potential and then loosely by DFT, which in a few left the potential's cell as it was.", "In our tests the cohesive energies of 22 transition metals missed by 0.4 eV per atom on average, and a compound carries its elements' errors in proportion.", "The states at the Fermi level are averaged over about 0.1 eV.", "A label such as Ta1 counts that element's sites, in the structure's order.", "The formation energy is relative to bcc Ta, hcp Ru and tetragonal In.", "Our list of phases has no other structure of this formula, so none was compared."], "structure": {"cell": {"a": 4.547, "b": 6.146, "c": 6.986, "beta": 103.6}, "sites": [["Ta", "1a", 0, 0, 0], ["Ta", "2m", 0.3198, 0, 0.6711], ["Ta", "2n", 0.3221, 0.5, 0.673], ["Ru", "2j", 0.5, 0.245, 0], ["Ru", "4o", 0.1896, 0.2503, 0.3468], ["In", "1b", 0, 0.5, 0]], "relaxed_in": "r²SCAN", "before_relaxation": {"source": "a calculated one from the Alexandria database", "space_group": "P2/m", "cell": {"a": 4.576, "b": 6.184, "c": 7.032, "beta": 103.6}, "sites": [["Ta", "1a", 0, 0, 0], ["Ta", "2m", 0.3204, 0, 0.671], ["Ta", "2n", 0.322, 0.5, 0.6719], ["Ru", "2j", 0.5, 0.2451, 0], ["Ru", "4o", 0.1882, 0.2499, 0.3458], ["In", "1b", 0, 0.5, 0]]}}, "values": {"formation_energy_eV_per_atom": -0.37, "energy_above_hull_meV_per_atom": 60, "cohesive_energy_eV_per_atom": 7.03, "band_gap_eV": 0.0, "states_at_fermi_level_per_eV_per_atom": 0.65, "unenhanced_sommerfeld_coefficient_mJ_per_K2_per_mol_of_atoms": 1.53, "density_g_per_cm3": 14.23, "volume_Å3_per_atom": 15.81, "magnetic_order": "none", "formation_energy_with_spin_orbit_eV_per_atom": -0.379, "band_gap_with_spin_orbit_eV": 0.0, "states_at_fermi_level_with_spin_orbit_per_eV_per_atom": 0.65, "dimensions_of_bonding": 3, "is_polar": false, "nearest_neighbours_Å": {"Ta–Ru": 2.69, "Ru–In": 2.76}, "neighbours": {"Ta1": "8 Ru (4 at 2.73 and 4 at 2.83 Å), 4 Ta (2 at 2.99 and 2 at 3.39 Å) and 2 In at 3.07 Å", "Ta2": "8 Ru at 2.69 to 2.76 Å and 6 Ta at 2.99 to 3.39 Å", "Ta3": "8 Ru (2 at 2.70, 4 at 2.73 and 2 at 2.76 Å), 2 In at 2.99 and 3.38 Å and 4 Ta (2 at 3.07, 1 at 3.21 and 1 at 3.33 Å)", "Ru1": "6 Ta (2 at 2.71 and 4 at 2.73 Å), 2 In at 2.76 Å and 4 Ru (1 at 3.01, 2 at 3.08 and 1 at 3.13 Å)", "Ru2": "7 Ta at 2.69 to 2.83 Å, 1 In at 2.83 Å and 5 Ru at 3.05 to 3.12 Å", "In": "8 Ru (4 at 2.76 and 4 at 2.83 Å) and 6 Ta (2 at 2.99, 2 at 3.07 and 2 at 3.38 Å)"}, "lowest_mixture_of_other_formulas": [{"formula": "TaRu", "space_group": "P2/m", "share_of_atoms": 0.667, "formation_energy_eV_per_atom": -0.429, "structure_is_from": "our own calculations"}, {"formula": "Ru2TaIn", "space_group": "Fm-3m", "share_of_atoms": 0.333, "formation_energy_eV_per_atom": -0.432, "structure_is_from": "the Materials Project"}], "energy_above_that_mixture_meV_per_atom": 60}, "notes_on_the_results": {"notes": ["No lower state came from starting with parallel or opposed spins."]}, "run_times": {"relaxation_and_ground_state": ["The learned potential PET-MAD, first guess at the structure, which DFT may not use (12 atoms): 18 s on 4 vCPUs (AMD EPYC).", "r²SCAN single point, 4 runs (12 atoms): from 13 s (180 k-points, light settings) to 23 s (200 k-points, light settings) on 4 vCPUs, summing to 78 s.", "r²SCAN single point, 10 runs: from 8 s to 33 s (both of those: 12 atoms, 180 k-points, spin-polarised, light settings) on 16 vCPUs, summing to 2.8 min.", "r²SCAN relaxation (12 atoms, 192 k-points, 6 steps): 20 s on 16 vCPUs (AMD EPYC).", "r²SCAN single point with band energies (12 atoms, 270 k-points, bands at 348 k-points): 17 s on 16 vCPUs (Intel Xeon).", "r²SCAN single point with density of states (12 atoms, 112 k-points, 896-point k-mesh for the density of states): 9 s on 16 vCPUs (AMD EPYC).", "r²SCAN+SOC single point with density of states (12 atoms, 112 k-points, 896-point k-mesh for the density of states): 60 s on 16 vCPUs (AMD EPYC).", "Together these used 80 vCPU-minutes."]}}